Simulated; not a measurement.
{"film": "Rh", "face": "Rh(111)", "precursor": "Rh(hfac)(CO)2", "co_reactants": ["HI", "H2"], "abbreviations": {"Hhfac": "hexafluoroacetylacetone (enol), C5H2O2F6", "hfac": "hexafluoroacetylacetonate, C5HO2F6"}, "about": "A calculated cycle of thermal atomic layer deposition (ALD), in growth on one face of the film itself, so it says nothing of nucleation on another material. Its values are calculated, and use a measurement only where they say so. The precursor and the process may never have been tried, and volatility wasn't calculated. * marks an adsorbed species, (g) a gas and (s) a solid. Formulas show which atoms are joined, and no multiple bonds.", "caveat": "In rev-vdW-DF2's tests of this slab with Cl, CO and an adatom, a finer k-mesh than the energies' moved an energy of adsorption by up to 0.01 eV (0.6%), a wider cell (where the site was the same) by 0.04 eV (2.1%), and more held layers by 0.06 eV (3.0%), where the percentages are of those energies' mean size. The clean slab has no moment in rev-vdW-DF2, but r²SCAN+rVV10 has a magnetic state that is 3 meV an atom lower, which isn't used.", "series": ["Thermal ALD on Rh(111) with HI and then H2, in which the metal's precursor changes", "Thermal ALD on Rh(111) from Rh(hfac)(CO)2, in which the co-reactant changes", "Thermal ALD from Rh(hfac)(CO)2 and HI and then H2, in which the film or its face changes"], "conditions": "Rh(hfac)(CO)2 at 10 Pa for 2 s, then HI at 100 Pa for 10 s, then H2 at 100 Pa for 10 s, each followed by 5 s in vacuum.", "method": {"slab": "The slab was cut from the crystal at rev-vdW-DF2's lattice (a = 3.811 Å), and is 6.6 Å thick, with its lowest 50% of atoms held.", "dft": "Plane-wave PAW DFT in our DFT code. Each adsorbed fragment and each step was calculated alone on a slab about 11 to 14 Å wide. Learned potentials proposed poses and paths, and rev-vdW-DF2 gave the structures and the adsorbates' harmonic vibrations. r²SCAN+rVV10, optB88-vdW and RPBE are single points on those. optB88-vdW is close kin to rev-vdW-DF2, so their agreement shows little. RPBE has no dispersion, and can leave a molecule unbound on those structures, which acts as a false barrier to its landing, so its kinetics means little for bulky precursors.", "network": "The steps were listed by rule: the loss of each ligand, the scissions of small fragments, chosen transfers of H and of ligands, and the ways to volatile products. A step outside that list may be faster. A metal complex or silane that any of our cycles doses is taken only in the pose in which it lands, even where a step makes it on the face. Some have a form that is lower by 0.2 to about 2 eV, so such a step can be far too slow. A larger ligand breaks down only by the one or two routes that a rough search with the learned potential PET-MAD found easiest, and takes H in one order. That choice matters: for one Ru precursor, adding other cycles' carbon fragments cut the growth 7 to 600 times, and the precursor's own deposition thousands of times.", "rates": "Harmonic transition-state theory, on the adsorbates' own modes less a saddle's lowest, with those under 50 cm⁻¹ raised to that, and ideal gases with their full entropy. There's no tunnelling, and equivalent paths count once. Diffusion and a molecule's landing in its adsorbed state are assumed to have no barrier. An atom joins or leaves a solid, with no barrier, as a bare adatom. On a flat face a lone one usually lies well above the solid, so the last ligand may leave more easily at a real step or island. A metal atom can also do so with one of the face's O, as at a kink, and in a further run with one halogen. Either can give etching, which may or may not be real. Where DFT's layers of a compound film's own elements, or of Al or Zn, gather into islands, atoms also pass straight between those and the solids, which can speed etching as well as growth, though a step's values are a lone adatom's. Other atoms first have to leave theirs.", "simulation": "Our own mean-field rate equations, with 15 sites a nm² and nothing fitted to measurements, ran from the clean face for up to 100 cycles. Residues can go on building up for thousands, so even a growth that isn't marked as still changing may later fall, or stop. By-products never return, one with a metal, Si or B but no C or H leaves no faster than its vapour pressure in that functional allows (where it isn't also a reactant, and the calculated solids and 100 Pa of O2 can make it up; RPBE's is often many powers of ten above the others', and can give false etching), and the face keeps its structure. In a cycle, residues stay on top and block the face, and a solid that their chemical potentials favour is only noted. The precursor was also run by itself, on the steps that all its cycles on this face share, and once more with its metal's carbides, nitrides, oxides and phosphides free to grow and one atomic layer of the film within reach. Any carbon of its own can also become graphite, with no barrier, in a third such run, and in no other. In those three its own O, and its N except on a nitride, are crowded as its other fragments are. No other solid has a surface of its own, so the model can miss the growth of an oxide that ends a real window. The cycles ended sooner only where they repeated exactly, or were very slow to integrate. Any others are marked as still changing if their deposit varied by over 5% plus 0.005 atoms a nm² in the last 30, unless they swing. A swing's mean can depend on the time steps. Bare foreign adatoms that are under 1e-20 a site name no solid, unless the face also holds islands of them, or bare carbon chains.", "crowding": "A fragment's binding weakens as in DFT's layers of it, or of one with the same two or more atoms other than H, and steeply beyond the densest, which a small cell can make too sharp for a large ligand. Any other, and NH3, is raised by the layer's spreading pressure times its van der Waals footprint, and if it's volatile by at most its binding. Any attraction in DFT's layers is left out, unless single atoms gather into islands. A gas with a calculated vapour pressure counts as volatile above 1e-4 Pa, a sharp switch that can itself start or stop the growth. Only this cycle's own layers lend their curves, so another cycle on this face may crowd the same fragment differently. A molecule that may lie on top of the layer takes almost no room, so one that evaporates slowly can pile up past a layer. A metal complex's saddle is raised as its reactants are, and any other by the mean of its two sides. There are no hydrogen bonds between unlike species, so NH3 and H2O are hindered too much. In 5678 of our rev-vdW-DF2 calculations of a fragment or a saddle in a layer of another, made after this rule was chosen, the mean rise was 0.52 eV, and 0.80 eV by this rule, whose mean error was 0.50 eV (77% of the rises' mean size). 40% of those layers were of O, CO, Cl or F, and 75% on pure metals. A full layer can jam, since a step's products need their whole size in it, which can give a false lack of growth. Growth can be very sensitive to those sizes: making one residue 7% smaller cut one cycle's a hundredfold, and giving fragments that differ only in H their own sizes, in place of one, moved some onsets by over 200 K, in several functionals alike. The model also assumes that H crowds only H, that bare metal atoms crowd only each other, that a co-reactant's own O, N, halogen, Si, B, Al or Zn species crowd only each other (but for O beside a halide or oxide precursor), and that all the rest crowd each other. In DFT's layers those groups do crowd each other. The assumption stands in for a real layer's defects and for reactions on top of it, so the groups' amounts can add up to more than a real face holds. One further run has a single group. Where a layer was calculated in two cells, and its lone fragment binds more strongly in the wider one than in the narrower, that gain is left out, as is any smaller repulsion."}, "checks_against_measurements": ["This model missed our pass mark against published processes (70% of each outcome right, and temperatures within 50 K, better than guessing their median and 75% in order). So did an earlier version, whose cases guided its changes. It ran at its own doses, on flat faces, and is fitted to no case, but wasn't built blind to any. Growth counted, self-limited or not, at any temperature that the paper tried, unless one foreign solid stayed favoured. The figures are rev-vdW-DF2's. Its new cases are too few for a pass. Of 6 processes that grew the metal, it grew it in 3, but all of those are just old cases with one more dose. In 6 that grew an oxide or a nitride, it grew no metal, but nothing else either. For 7 precursors, its temperatures of decomposition were a mean 219 K from the published ones (42% of the absolute temperature; +162 K with its sign), or 120 K (23%; +40 K) if their carbon can become graphite, against 85 K for guessing their median. Many of the published ones are only upper bounds, and one is disputed. On the old cases, which are no test of the changes, it grew the metal in 19 of the 24 that did (RPBE in 4, and rev-vdW-DF2 in 2 if every adsorbate crowds every other), and wrongly in 3 of the 11 that didn't. It was off by 78 K (16%; +58 K) in 18 lowest reported temperatures of growth, against 47 K for guessing, and by 267 K (50%; +255 K) in 8 of decomposition, or 126 K (24%; +37 K) with graphite, against 86 K. Temperatures outside 50 to 650 °C count as those ends, and without graphite 9 of the 15 precursors didn't decompose below 650 °C. Most of the processes that grew the metal burn the ligands of Ru, Rh or Ir, and none confirms the model's growth from a chloride, or of a silicide or an aluminide.", "Against the tabulated enthalpies of 26 whole reactions of 12 precursors (halides, carbonyls and RuO₄), for each molecule of precursor, the mean absolute error was 1.57 eV (47% of the mean size) in rev-vdW-DF2, 1.59 (47%) in r²SCAN+rVV10, 1.94 (57%) in optB88-vdW and 1.76 (52%) in RPBE. Every one was too far uphill in every method, so the methods' spread doesn't show this error. VASP repeated three of them in all but RPBE, and was a further 0.05 to 0.36 eV uphill (2% to 13% of the error). In rev-vdW-DF2, 93 differences between them of over 0.3 eV (5.1 on average) were 15% off, and 95% had the right sign. So rev-vdW-DF2 missed our pass mark (0.5 eV and 15%). For 3 that burn two precursors' ligands, the mean absolute error was 5.53 eV (8.9% of the mean size) in rev-vdW-DF2, 4.46 (7.1%) in r²SCAN+rVV10, 5.67 (9.1%) in optB88-vdW and 4.88 (7.8%) in RPBE. So rev-vdW-DF2 missed our pass mark (the same).", "Against 15 barriers of small molecules on Ru, Rh, Ir and NiAl, derived from measurements (three are those of functionals that match molecular beams, one of them RPBE), the mean absolute error was 0.41 eV (46% of the mean size) in rev-vdW-DF2, 0.50 (55%) in r²SCAN+rVV10, 0.35 (39%) in optB88-vdW and 0.16 (18%) in RPBE. On average rev-vdW-DF2 put the 7 from the gas 0.56 eV (77%) too low, the 5 splittings on the surface 0.29 eV (31%) too low and the 3 recombinations 0.28 eV (22%) too high. In rev-vdW-DF2, 29 differences between them of over 0.2 eV (0.87 on average) were 58% off, and 86% had the right sign. So rev-vdW-DF2 missed our pass mark (0.2 eV and 25%, with differences under 50% off and 85% right in sign). RPBE met it. Trends between faces are barely tested. No measured case had a halogen, a precursor or a large ligand, or was on Mo or a silicide.", "Against 9 binding energies of H, O and small molecules on Ru, Rh and Ir, derived from measurements, the mean absolute error was 0.33 eV (29% of the mean size) in rev-vdW-DF2, 0.49 (43%) in r²SCAN+rVV10, 0.33 (29%) in optB88-vdW and 0.29 (25%) in RPBE. In rev-vdW-DF2, all of them were too strong. RPBE's error is mostly that of NH₃ and two alkanes, which it binds too weakly or not at all. In rev-vdW-DF2, 7 differences between them of over 0.2 eV (0.61 on average) were 25% off, and 100% had the right sign. So rev-vdW-DF2 missed our pass mark (0.2 eV and 25%, with differences under 50% off and 85% right in sign). Trends between faces are barely tested. No measured case had a halogen, a precursor or a large ligand, or was on Mo or a compound."], "this_network": {"fragments": 66, "steps": {"with a saddle": 91, "with no saddle on their lowest proposed path": 2, "with an estimated top": 1, "dropped, since a fragment of theirs falls apart by itself": 2}, "layers": 13}, "how_steps_are_given": "Each functional's list is the reaction energy and the barrier (electronic, in eV), and log10 of the rate constant per second at 200, 300 and 400 °C. All are for the bare face, and count from reactants that lie apart, so crowding changes them. A rate is the constant times each reactant's coverage, and a landing's is for one site at its dose's pressure. The bonds and the prefactor are rev-vdW-DF2's, and the prefactor goes with the electronic barrier at 300 °C. The lists of fastest steps rank only scissions, chosen transfers and desorption, and not additions or most other reverse steps, which may be faster.", "cycle": {"simulation": "rev-vdW-DF2's at 275 °C", "outcome": "self-limited growth", "its last cycle's balance for each Rh atom, to two figures, without traces but with side reactions, which an endless supply of gas can make huge": "Rh(hfac)(CO)2(g) + 4300 HI(g) → Rh(s) + 1.9 CF3CHO(g) + 2.1 CO(g) + 2200 H2(g) + 2200 I2(g) + 1.1 CH4(g) + 0.43 HF(g)", "doubt": "For its gases to leave at 275 °C, the model's crowding has to weaken their binding: I2's by at least 2.6 eV. On a real face they may stay, or react in another way.", "route": "One closed route along that cycle's net flows, for one unit of Rh. Others run beside it, so its net reaction needn't be the balance. On balance this route takes up no HI.", "net": {"reaction": "Rh(hfac)(CO)2(g) + 5/2 H2(g) → Rh(s) + 2 CF3CHO(g) + 2 CO(g) + CH4(g)", "electronic energy, and free energy at 200, 300 and 400 °C with each gas at 1 bar, in eV": {"rev-vdW-DF2": [1.01, -0.38, -0.7, -1.02], "r²SCAN+rVV10": [1.07, -0.32, -0.64, -0.95], "optB88-vdW": [1.04, -0.35, -0.68, -0.99], "RPBE": [0.54, -0.85, -1.18, -1.49]}, "agreement": "The functionals agree on the sign at 300 °C, where they differ by up to 0.54 eV, or 67% of its mean size.", "by_other_methods": {"about": "Enthalpy at 298 K, partly from measurement. The gases and the solid's free atoms are in each method, in Gaussians, with rev-vdW-DF2's vibrations. The atoms condense by their elements' measured enthalpies of sublimation (CRC Handbook, 2000), and a compound forms from its elements in rev-vdW-DF2. It has no spin–orbit coupling, whose lowering of a heavy atom would put deposition further downhill. No rate or simulation uses it. Against the tabulated enthalpies of 12 reductions of gaseous halides and oxides by H₂, the mean absolute error was 0.46 eV (20% of the mean size) in ωB97M-V, 0.55 (23%) in ωB97M(2) and 0.35 (15%) in CCSD(T). So ωB97M-V missed our pass mark (0.5 eV and 15%). On the 26 reactions by which the slabs' methods were checked, the mean absolute error was 0.72 eV (21% of the mean size) in ωB97M-V, 0.85 (25%) in ωB97M(2) and 0.32 (9.4%) in CCSD(T). On the 3 that burn ligands, the mean absolute error was 1.68 eV (2.7% of the mean size) in ωB97M-V, 1.68 (2.7%) in ωB97M(2) and 0.32 (2.1%) in CCSD(T) (on the 1 that gave a value). No scored case had Rh or Ir.", "enthalpy_at_25_°C_eV": {"CCSD(T)": 0.23, "ωB97M-V": -0.15, "ωB97M(2)": 0.4}}}, "doses": [{"dose": "Rh(hfac)(CO)2", "sum": "Rh(hfac)(CO)2(g) → Rh(s) + CC(CF3)O* + CF3CHO(g) + 2 CO(g)", "steps": [{"step": "Rh(hfac)(CO)2(g) → Rh(hfac)(CO)2*", "rev-vdW-DF2": [-3.38, 0.0, 3.6, 3.6, 3.5], "r²SCAN+rVV10": [-4.25, 0.0, 3.6, 3.6, 3.5], "optB88-vdW": [-3.41, 0.0, 3.6, 3.6, 3.5], "RPBE": [-0.41, 0.0, 1.5, 0.8, 0.3]}, {"step": "Rh(hfac)(CO)2* → Rh(CO)2* + hfac*", "rev-vdW-DF2": [0.13, 0.87, 3.9, 5.5, 6.6], "r²SCAN+rVV10": [0.09, 0.89, 3.7, 5.3, 6.4], "optB88-vdW": [0.23, 0.9, 3.6, 5.2, 6.4], "RPBE": [0.11, 0.88, 3.8, 5.4, 6.5], "bonds_at_the_saddle": "Rh–O 2.37 Å", "log10_prefactor": 13.1}, {"step": "hfac* → CHC(CF3)O* + CF3CO*", "rev-vdW-DF2": [-0.02, 0.72, 6.4, 7.7, 8.6], "r²SCAN+rVV10": [-0.02, 0.78, 5.7, 7.1, 8.1], "optB88-vdW": [0.06, 0.77, 5.8, 7.2, 8.2], "RPBE": [-0.26, 0.6, 7.7, 8.8, 9.5], "bonds_at_the_saddle": "C–C 1.93 Å", "log10_prefactor": 14.0}, {"step": "CHC(CF3)O* → CC(CF3)O* + H*", "rev-vdW-DF2": [-0.05, 0.52, 8.6, 9.4, 10.0], "r²SCAN+rVV10": [-0.11, 0.52, 8.7, 9.5, 10.0], "optB88-vdW": [0.02, 0.59, 7.9, 8.8, 9.5], "RPBE": [-0.01, 0.57, 8.1, 9.0, 9.6], "bonds_at_the_saddle": "C–H 1.61 Å", "log10_prefactor": 14.0}, {"step": "CF3CO* + H* → CF3CHO*", "rev-vdW-DF2": [0.45, 0.7, 4.9, 6.3, 7.2], "r²SCAN+rVV10": [0.49, 0.74, 4.5, 5.9, 6.9], "optB88-vdW": [0.36, 0.69, 5.0, 6.3, 7.3], "RPBE": [0.43, 0.67, 5.2, 6.5, 7.4], "bonds_at_the_saddle": "C–H 1.38 Å", "log10_prefactor": 12.4}, {"step": "CF3CHO* → CF3CHO(g)", "rev-vdW-DF2": [1.24, 1.24, 5.6, 7.7, 9.2], "r²SCAN+rVV10": [1.63, 1.63, 1.5, 4.4, 6.4], "optB88-vdW": [1.29, 1.29, 5.1, 7.4, 8.9], "RPBE": [0.15, 0.15, 13.0, 13.1, 13.1], "log10_prefactor": 18.7}, {"step": "Rh(CO)2* → Rh(CO)* + CO*", "rev-vdW-DF2": [0.16, 0.29, 10.0, 10.6, 11.0], "r²SCAN+rVV10": [0.25, 0.35, 9.4, 10.1, 10.5], "optB88-vdW": [0.13, 0.24, 10.6, 11.0, 11.4], "RPBE": [0.0, 0.12, 11.8, 12.0, 12.2], "bonds_at_the_saddle": "Rh–O 3.14 Å", "log10_prefactor": 13.1}, {"step": "Rh(CO)* → Rh* + CO*", "rev-vdW-DF2": [0.14, 0.35, 9.2, 9.9, 10.3], "r²SCAN+rVV10": [0.17, 0.31, 9.6, 10.2, 10.6], "optB88-vdW": [0.18, 0.34, 9.3, 9.9, 10.4], "RPBE": [0.25, 0.42, 8.5, 9.3, 9.8], "bonds_at_the_saddle": "Rh–C 2.54 Å", "log10_prefactor": 12.9}, {"step": "CO* → CO(g)", "times": "2", "rev-vdW-DF2": [2.1, 2.1, -5.7, -1.9, 0.7], "r²SCAN+rVV10": [2.3, 2.3, -7.8, -3.7, -0.8], "optB88-vdW": [2.0, 2.0, -4.6, -1.0, 1.5], "RPBE": [1.58, 1.58, -0.2, 2.7, 4.6], "log10_prefactor": 16.6}, {"step": "Rh* → Rh(s)", "reaction_energy_eV": {"rev-vdW-DF2": -1.55, "r²SCAN+rVV10": -1.62, "optB88-vdW": -1.47, "RPBE": -1.36}}]}, {"dose": "HI", "sum": "CC(CF3)O* + HI(g) → CF3CHO(g) + C* + I*", "steps": [{"step": "CC(CF3)O* → CF3CO* + C*", "rev-vdW-DF2": [-0.1, 0.69, 6.0, 7.2, 8.1], "r²SCAN+rVV10": [-0.23, 0.67, 6.2, 7.4, 8.2], "optB88-vdW": [-0.08, 0.71, 5.8, 7.0, 7.9], "RPBE": [0.02, 0.7, 5.9, 7.1, 8.0], "bonds_at_the_saddle": "C–C 2.03 Å", "log10_prefactor": 13.3}, {"step": "HI(g) → HI*", "rev-vdW-DF2": [-0.76, 0.0, 4.9, 4.8, 4.8], "r²SCAN+rVV10": [-0.9, 0.0, 4.9, 4.8, 4.8], "optB88-vdW": [-0.77, 0.0, 4.9, 4.8, 4.8], "RPBE": [-0.15, 0.0, 4.6, 4.5, 4.5]}, {"step": "HI* → H* + I*", "note": "Its lowest proposed path had no saddle. Any further barrier is the height of a pose on that path over the lowest one.", "rev-vdW-DF2": [-2.03, 0.0, 13.0, 13.1, 13.1], "r²SCAN+rVV10": [-2.27, 0.0, 13.0, 13.1, 13.1], "optB88-vdW": [-1.93, 0.0, 13.0, 13.1, 13.1], "RPBE": [-1.83, 0.0, 13.0, 13.1, 13.1], "log10_prefactor": 13.1}, {"step": "CF3CO* + H* → CF3CHO*", "values": "as above"}, {"step": "CF3CHO* → CF3CHO(g)", "values": "as above"}]}, {"dose": "H2", "sum": "5/2 H2(g) + C* + I* → CH4(g) + HI(g)", "steps": [{"step": "H2(g) → H2*", "times": "5/2", "rev-vdW-DF2": [-0.47, 0.0, 5.8, 5.7, 5.7], "r²SCAN+rVV10": [-0.65, 0.0, 5.8, 5.7, 5.7], "optB88-vdW": [-0.39, 0.0, 5.8, 5.7, 5.7], "RPBE": [-0.22, 0.0, 5.8, 5.7, 5.7]}, {"step": "H2* → 2 H*", "times": "5/2", "rev-vdW-DF2": [-0.57, 0.02, 13.0, 13.1, 13.1], "r²SCAN+rVV10": [-0.62, 0.01, 13.0, 13.1, 13.1], "optB88-vdW": [-0.53, 0.04, 13.0, 13.1, 13.1], "RPBE": [-0.53, 0.03, 13.0, 13.1, 13.1], "bonds_at_the_saddle": "H–H 1.17 Å", "log10_prefactor": 13.3}, {"step": "C* + H* → CH*", "rev-vdW-DF2": [-0.28, 0.74, 5.5, 6.9, 7.8], "r²SCAN+rVV10": [-0.17, 0.82, 4.7, 6.2, 7.3], "optB88-vdW": [-0.35, 0.74, 5.5, 6.9, 7.9], "RPBE": [-0.37, 0.73, 5.6, 7.0, 8.0], "bonds_at_the_saddle": "C–H 1.61 Å", "log10_prefactor": 13.4}, {"step": "CH* + H* → CH2*", "rev-vdW-DF2": [0.59, 0.64, 6.3, 7.5, 8.4], "r²SCAN+rVV10": [0.65, 0.69, 5.7, 7.1, 8.0], "optB88-vdW": [0.56, 0.64, 6.3, 7.6, 8.4], "RPBE": [0.55, 0.62, 6.6, 7.8, 8.6], "bonds_at_the_saddle": "C–H 1.44 Å", "log10_prefactor": 13.2}, {"step": "CH2* + H* → CH3*", "rev-vdW-DF2": [0.18, 0.59, 6.7, 7.9, 8.7], "r²SCAN+rVV10": [0.23, 0.64, 6.1, 7.4, 8.3], "optB88-vdW": [0.12, 0.58, 6.8, 7.9, 8.8], "RPBE": [0.14, 0.58, 6.8, 7.9, 8.8], "bonds_at_the_saddle": "C–H 1.58 Å", "log10_prefactor": 13.1}, {"step": "CH3* + H* → CH4*", "rev-vdW-DF2": [0.05, 0.67, 6.7, 8.0, 9.0], "r²SCAN+rVV10": [0.22, 0.79, 5.3, 6.9, 8.1], "optB88-vdW": [-0.15, 0.57, 7.7, 8.9, 9.8], "RPBE": [-0.47, 0.44, 9.0, 10.0, 10.7], "bonds_at_the_saddle": "C–H 1.55 Å", "log10_prefactor": 13.9}, {"step": "CH4* → CH4(g)", "rev-vdW-DF2": [0.14, 0.14, 11.2, 11.3, 11.3], "r²SCAN+rVV10": [0.21, 0.21, 10.6, 10.8, 10.9], "optB88-vdW": [0.19, 0.19, 10.8, 10.9, 11.0], "RPBE": [-0.11, 0.0, 13.0, 13.1, 13.1], "log10_prefactor": 12.6}, {"step": "H* + I* → HI*", "note": "Its lowest proposed path had no saddle. Any further barrier is the height of a pose on that path over the lowest one.", "rev-vdW-DF2": [2.03, 2.03, -7.3, -3.4, -0.6], "r²SCAN+rVV10": [2.27, 2.27, -9.8, -5.5, -2.4], "optB88-vdW": [1.93, 1.93, -6.2, -2.5, 0.1], "RPBE": [1.83, 1.83, -5.2, -1.7, 0.8], "log10_prefactor": 14.4}, {"step": "HI* → HI(g)", "rev-vdW-DF2": [0.76, 0.76, 6.8, 8.0, 8.9], "r²SCAN+rVV10": [0.9, 0.9, 5.3, 6.9, 7.9], "optB88-vdW": [0.77, 0.77, 6.7, 8.0, 8.9], "RPBE": [0.15, 0.15, 13.0, 13.1, 13.1], "log10_prefactor": 14.7}]}]}, "competing_reactions": {"fastest_steps_of_each_reactant_and_ligand": {"Rh(hfac)(CO)2*": [{"step": "Rh(hfac)(CO)2* → Rh(hfac)(CO)* + CO*", "rev-vdW-DF2": [0.09, 0.4, 9.3, 10.0, 10.6], "r²SCAN+rVV10": [0.2, 0.44, 8.9, 9.7, 10.3], "optB88-vdW": [0.09, 0.38, 9.5, 10.2, 10.7], "RPBE": [-0.15, 0.27, 10.7, 11.2, 11.6], "bonds_at_the_saddle": "Rh–C 2.93 Å", "log10_prefactor": 13.5}, {"step": "Rh(hfac)(CO)2* → Rh(CO)2* + hfac*", "values": "as above"}, {"step": "Rh(hfac)(CO)2* → Rh(CF3C(O)CC(CF3)O)(CO)2* + H*", "rev-vdW-DF2": [0.29, 1.36, 0.4, 2.7, 4.3], "r²SCAN+rVV10": [0.29, 1.48, -0.8, 1.7, 3.5], "optB88-vdW": [0.41, 1.49, -0.9, 1.6, 3.4], "RPBE": [0.26, 1.28, 1.3, 3.4, 5.0], "bonds_at_the_saddle": "C–H 1.58 Å", "log10_prefactor": 14.7}, {"step": "Rh(hfac)(CO)2* → Rh(hfac)(CO)2(g)", "rev-vdW-DF2": [3.38, 3.38, -16.6, -10.3, -5.9], "r²SCAN+rVV10": [4.25, 4.25, -25.9, -17.9, -12.4], "optB88-vdW": [3.41, 3.41, -16.9, -10.5, -6.1], "RPBE": [0.41, 0.41, 13.0, 13.1, 13.1], "log10_prefactor": 19.5}], "HI*": [{"step": "HI* → H* + I*", "values": "as above"}, {"step": "HI* + O* → OH* + I*", "rev-vdW-DF2": [-1.74, 0.0, 13.0, 12.8, 12.7], "r²SCAN+rVV10": [-1.98, 0.0, 13.0, 13.0, 12.9], "optB88-vdW": [-1.67, 0.0, 12.4, 12.4, 12.3], "RPBE": [-1.54, 0.11, 11.1, 11.3, 11.4], "bonds_at_the_saddle": "I–H 1.71 Å, H–O 1.87 Å", "log10_prefactor": 12.8}, {"step": "hfac* + HI* → Hhfac* + I*", "rev-vdW-DF2": [-1.96, 0.0, 13.0, 12.8, 12.6], "r²SCAN+rVV10": [-2.13, 0.0, 13.0, 12.9, 12.7], "optB88-vdW": [-1.87, 0.0, 12.7, 12.5, 12.3], "RPBE": [-1.82, 0.07, 10.9, 11.0, 11.1], "bonds_at_the_saddle": "I–H 1.69 Å, O–H 2.12 Å", "log10_prefactor": 12.8}, {"step": "HI* → HI(g)", "values": "as above"}], "H2*": [{"step": "H2* → 2 H*", "values": "as above"}, {"step": "H2* → H2(g)", "rev-vdW-DF2": [0.47, 0.47, 9.4, 10.2, 10.7], "r²SCAN+rVV10": [0.65, 0.65, 7.4, 8.6, 9.3], "optB88-vdW": [0.39, 0.39, 10.3, 10.9, 11.3], "RPBE": [0.22, 0.22, 12.0, 12.3, 12.6], "log10_prefactor": 14.3}], "CO*": [{"step": "CO* → CO(g)", "values": "as above"}, {"step": "CO* → C* + O*", "rev-vdW-DF2": [0.96, 2.8, -16.9, -11.8, -8.2], "r²SCAN+rVV10": [0.79, 2.83, -17.2, -12.1, -8.4], "optB88-vdW": [1.0, 2.84, -17.4, -12.2, -8.5], "RPBE": [1.24, 3.04, -19.5, -13.9, -10.0], "bonds_at_the_saddle": "C–O 1.86 Å", "log10_prefactor": 12.8}], "hfac*": [{"step": "hfac* + HI* → Hhfac* + I*", "values": "as above"}, {"step": "hfac* → CHC(CF3)O* + CF3CO*", "values": "as above"}, {"step": "hfac* → CF3C(O)CC(CF3)O* + H*", "rev-vdW-DF2": [0.19, 0.84, 6.0, 7.4, 8.3], "r²SCAN+rVV10": [0.27, 0.91, 5.3, 6.8, 7.8], "optB88-vdW": [0.23, 0.94, 5.0, 6.5, 7.6], "RPBE": [-0.14, 0.83, 6.2, 7.5, 8.4], "bonds_at_the_saddle": "C–H 1.66 Å", "log10_prefactor": 14.8}]}, "the_precursor_alone": {"about": "One dose and purge of the precursor on the clean face at 400 °C, in rev-vdW-DF2's simulation.", "gases_given_off_less_taken_up_per_nm2": {"CO(g)": 10, "Rh(hfac)(CO)2(g)": -3.1, "CF3CHO(g)": 2.0, "HF(g)": 0.38, "H2(g)": 0.37}, "left_on_each_nm2": {"CF*": 5.8, "F*": 2.0, "CF3*": 1.5}, "one_of_its_routes": "Rh(hfac)(CO)2(g) → Rh(s) + CF3CHO(g) + 1/2 CF3* + 3 CO(g) + 3/2 CF*", "steps": [{"step": "Rh(hfac)(CO)2(g) → Rh(hfac)(CO)2*", "values": "as above"}, {"step": "Rh(hfac)(CO)2* → Rh(hfac)(CO)* + CO*", "values": "as above"}, {"step": "Rh(hfac)(CO)* → Rh(CO)* + hfac*", "rev-vdW-DF2": [0.21, 5.8, 7.0, 7.9], "r²SCAN+rVV10": [0.14, 0.6, 6.5, 7.6, 8.3], "optB88-vdW": [0.28, 0.72, 5.1, 6.4, 7.4], "RPBE": [0.25, 0.81, 4.2, 5.7, 6.7], "bonds_at_the_saddle": "Rh–O 2.77 Å", "log10_prefactor": 12.8}, {"step": "hfac* → CF3C(O)CC(CF3)O* + H*", "values": "as above"}, {"step": "CF3C(O)CC(CF3)O* → CC(CF3)O* + CF3CO*", "rev-vdW-DF2": [-0.26, 0.64, 6.4, 7.5, 8.3], "r²SCAN+rVV10": [-0.39, 0.61, 6.8, 7.8, 8.5], "optB88-vdW": [-0.15, 0.74, 5.4, 6.7, 7.6], "RPBE": [-0.13, 0.85, 4.2, 5.6, 6.7], "bonds_at_the_saddle": "C–C 1.95 Å", "log10_prefactor": 13.1}, {"step": "CC(CF3)O* → CF3CO* + C*", "values": "as above"}, {"step": "CF3CO* + H* → CF3CHO*", "values": "as above"}, {"step": "CF3CHO* → CF3CHO(g)", "values": "as above"}, {"step": "CF3CO* → CF3* + CO*", "rev-vdW-DF2": [-0.88, 1.38, -0.8, 1.7, 3.5], "r²SCAN+rVV10": [-0.92, 1.41, -1.0, 1.5, 3.3], "optB88-vdW": [-0.89, 1.4, -0.9, 1.6, 3.4], "RPBE": [-0.99, 1.37, -0.7, 1.8, 3.6], "bonds_at_the_saddle": "C–C 2.02 Å", "log10_prefactor": 13.9}, {"step": "CF3* → CF2* + F*", "times": "1/2", "rev-vdW-DF2": [-0.09, 0.35, 9.2, 9.8, 10.3], "r²SCAN+rVV10": [-0.21, 0.34, 9.3, 9.9, 10.3], "optB88-vdW": [-0.09, 0.34, 9.3, 9.9, 10.4], "RPBE": [0.11, 0.45, 8.1, 8.9, 9.5], "bonds_at_the_saddle": "C–F 1.94 Å", "log10_prefactor": 12.9}, {"step": "Rh(CO)* → Rh* + CO*", "values": "as above"}, {"step": "CF2* → CF* + F*", "times": "1/2", "rev-vdW-DF2": [-0.68, 0.38, 9.0, 9.7, 10.2], "r²SCAN+rVV10": [-0.83, 0.38, 9.0, 9.7, 10.2], "optB88-vdW": [-0.67, 0.36, 9.2, 9.8, 10.3], "RPBE": [-0.57, 0.43, 8.5, 9.2, 9.8], "bonds_at_the_saddle": "F–C 1.85 Å", "log10_prefactor": 13.0}, {"step": "CO* → CO(g)", "times": "3", "values": "as above"}, {"step": "C* + F* → CF*", "rev-vdW-DF2": [-0.44, 1.05, 1.6, 3.5, 4.9], "r²SCAN+rVV10": [-0.21, 1.28, -0.8, 1.5, 3.2], "optB88-vdW": [-0.41, 1.06, 1.5, 3.4, 4.8], "RPBE": [-0.61, 0.95, 2.6, 4.4, 5.6], "bonds_at_the_saddle": "C–F 1.92 Å", "log10_prefactor": 12.8}, {"step": "Rh* → Rh(s)", "values": "as above"}]}, "by_thermodynamics": {"about": "Each reactant's most favourable overall reaction by itself or with the film, whatever its rate, among the calculated solids and this network's gases, by rev-vdW-DF2's free energy at 300 °C.", "Rh(hfac)(CO)2": {"reaction": "Rh(hfac)(CO)2(g) → RhF3(s) + 4 C(s) + CHF3(g) + 2 CO2(g)", "electronic energy, and free energy at 200, 300 and 400 °C with each gas at 1 bar, in eV": {"rev-vdW-DF2": [-2.44, -3.49, -3.69, -3.89], "r²SCAN+rVV10": [-2.92, -3.97, -4.17, -4.37], "optB88-vdW": [-2.77, -3.82, -4.02, -4.22], "RPBE": [-1.55, -2.6, -2.8, -3.0]}, "agreement": "The functionals agree on the sign at 300 °C, where they differ by up to 1.37 eV, or 37% of its mean size."}, "HI": {"reaction": "1/3 Rh(s) + HI(g) → 1/3 RhI3(s) + 1/2 H2(g)", "electronic energy, and free energy at 200, 300 and 400 °C with each gas at 1 bar, in eV": {"rev-vdW-DF2": [-0.74, -0.26, -0.17, -0.08], "r²SCAN+rVV10": [-0.83, -0.35, -0.25, -0.16], "optB88-vdW": [-0.85, -0.37, -0.28, -0.19], "RPBE": [-0.3, 0.19, 0.28, 0.37]}, "agreement": "The functionals disagree on the sign at 300 °C, where they differ by up to 0.56 eV, or 229% of its mean size."}, "H2": "none"}, "decomposition_in_the_gas": {"method": "Single points in Gaussian bases in our DFT code, on PBE0-D3(BJ) structures, for the single steps that a search with the learned potential OrbMol-v2 found likeliest. Saddles have transition-state theory's rates, and bonds that break without one a ceiling, from rejoining at every collision. The rates are for 10 Pa of the vapour in 100 Pa of N2, and are forward ones alone, so less is lost where the products rejoin. Surfaces, chains and routes of several steps aren't counted, and can be far faster. Against 5 measured rates of silanes' and aluminium alkyls' eliminations at high pressure, the rates were off by a mean factor of 18.1 in ωB97M-V, 19.8 in PBE0-D3(BJ) and 86.0 in r²SCAN-D4. As free-energy barriers, in ωB97M-V, 8 differences between them of over 0.2 eV (0.68 on average) were 29% off, and 100% had the right sign. So ωB97M-V missed our pass mark (tenfold, with differences under 50% off and 85% right in sign). No transition metal's rate was checked, nor the slowing at low pressure. These rates aren't in the simulation.", "Rh(hfac)(CO)2": {"fastest_at_400_°C": "Rh(hfac)(CO)2 → Rh(hfac)(CO) + CO", "log10 of a ceiling on the calculated channels' forward rate per second at 200, 300 and 400 °C": {"ωB97M-V": [-3.6, 0.2, 2.9], "PBE0-D3(BJ)": [-6.6, -2.2, 0.8], "r²SCAN-D4": [-8.3, -3.6, -0.4], "ωB97M(2)": [-6.4, -2.1, 1.0], "CCSD(T)": [-5.9, -1.6, 1.3]}}, "HI": {"fastest_at_400_°C": "HI → H + I", "log10 of a ceiling on the calculated channels' forward rate per second at 200, 300 and 400 °C": {"ωB97M-V": [-24.1, -18.8, -15.0], "PBE0-D3(BJ)": [-24.3, -18.9, -15.1], "r²SCAN-D4": [-24.6, -19.2, -15.3], "ωB97M(2)": [-24.9, -19.4, -15.6], "CCSD(T)": [-25.1, -19.6, -15.7]}}, "H2": {"fastest_at_400_°C": "H2 → 2 H", "log10 of a ceiling on the calculated channels' forward rate per second at 200, 300 and 400 °C": {"ωB97M-V": [-39.8, -31.6, -25.8], "PBE0-D3(BJ)": [-38.0, -30.1, -24.5], "r²SCAN-D4": [-39.4, -31.3, -25.6], "ωB97M(2)": [-39.8, -31.6, -25.8], "CCSD(T)": [-40.2, -31.9, -26.1]}}}}, "simulated_growth": {"about": "Simulated every 25 °C. Growth is the metal's atoms a nm² in the last cycle, and counts from 0.15. It's unlimited, as in chemical vapour deposition, if it's over 30 or if a dose of the precursor by itself still deposits over a quarter as much after 200 to 1,900 s of it, on the shared steps, which lack any traps or routes that this cycle's add. That deposit may then still be changing, by tenfold or more. What one reactant deposits otherwise is named at about that share, and etching is a net loss of the metal. Such rates assume an endless supply of gas. Self-limited growth needn't be saturated, since the cycle may clear the residues that stop a reactant by itself. A window is where growth is self-limited, the metal's share of the deposit is within 9 at.% of the film's, the precursor doesn't go on depositing with its residues, and no foreign solid is named. One is named only if it's favoured at the end of every dose (in unlimited growth, of the precursor's), among the elements and the incomplete set of compounds, nearly all binary, that were calculated. The face also has to hold over one atom a nm² of each of its foreign elements, even if only in whole ligands, so a solid may be favoured within a window too. Of several, the one that gains most for each of its atoms is named, though another may be more stable. Where the cycles swing, and no solid passes that test in all of them, one that passes it in over half of them is named. All four functionals put every checked deposition from a halide, a carbonyl or RuO4 too far uphill, by about half of its enthalpy's mean size, so a lack of growth, or etching, may be false even where they agree.", "doubt": "The precursor's carbon has no sink in the model's main runs, so any that stays shuts the face, and limits the growth by assumption. A lack of deposition by the precursor alone, or a window's upper end, is therefore no sign that it's stable. In the other limit, if its carbon can also become graphite with no barrier, which may be too easy, the precursor alone still stops up to 650 °C in rev-vdW-DF2. Other residues, or fragments that don't reach bare C, can still shut the face, so that is no sign of stability either. RhF3 leaves as fast as its vapour pressure in the model allows at 400 to 450 °C in rev-vdW-DF2; 500 to 600 °C in r²SCAN+rVV10; 450 to 500 °C in optB88-vdW. That rate is an upper bound, and the pressure can be several powers of ten off, so any etching, onset or end of growth there is unsure. At 275 to 325 °C in RPBE the cycles don't settle, but swing, and their mean is given. Such swings need the model's uniform layer, and may not be real.", "rev-vdW-DF2": {"outcomes": {"50 to 100 °C": "no growth of Rh, with solid C favoured", "125 °C": "self-limited growth, with solid C favoured", "150 to 650 °C": "self-limited growth"}, "°C": [100, 150, 200, 250, 300, 350, 400], "Rh in a cycle": [0.019, 0.82, 2.2, 3.6, 3.6, 3.3, 3.0], "Rh from the precursor alone, with no sink for its carbon": [0, 0, 0, 0, 0, 0, 0], "Rh from the precursor alone, if its residues can form solids, and its carbon graphite, with no barrier": [0, 0, 0, 0, 0, 0, 0], "C left in broken ligands by its first dose": [6.3, 7.3, 10, 12, 7.9, 7.4, 7.3], "at_100_°C_where_the_cycles_give_no_growth": {"left_on_each_nm2": {"CO*": 12, "I*": 7.0, "H*": 0.14}, "most_limiting_step": "CO* → CO(g), in the dose and purge of HI. Its barrier on the bare face is 2.10 eV. Made ten times faster both ways, it raises the growth a few cycles later from 0.019 to 0.092, the most of 17 tried that pile up no residue. Over the last 20 of 200 more cycles the mean growth is 0.1 with that haste, and 0.019 without."}}, "r²SCAN+rVV10": {"outcomes": {"50 to 100 °C": "no growth of Rh, with solid C favoured", "125 to 150 °C": "no growth of Rh", "175 to 650 °C": "self-limited growth"}, "°C": [100, 150, 200, 250, 300, 350, 400], "Rh in a cycle": [0, 0.042, 1.5, 3.4, 3.9, 3.8, 3.6], "Rh from the precursor alone, with no sink for its carbon": [0.015, 0.0063, 0, 0, 0, 0, 0], "Rh from the precursor alone, if its residues can form solids, and its carbon graphite, with no barrier": [0.026, 0.0074, 0, 0, 0, 0, 0], "C left in broken ligands by its first dose": [6.9, 7.1, 8.1, 12, 12, 7.8, 7.6], "at_150_°C_where_the_cycles_give_no_growth": {"left_on_each_nm2": {"CO*": 12, "I*": 7.0, "H*": 1.2}, "most_limiting_step": "CO* → CO(g), in the dose and purge of Rh(hfac)(CO)2. Its barrier on the bare face is 2.30 eV. Made ten times faster both ways, it raises the growth a few cycles later from 0.042 to 0.25, the most of 16 tried that pile up no residue. Over the last 20 of 200 more cycles the mean growth is 0.25 with that haste, and 0.042 without."}}, "optB88-vdW": {"outcomes": {"50 to 100 °C": "no growth of Rh, with solid C favoured", "125 °C": "self-limited growth, with solid C favoured", "150 to 650 °C": "self-limited growth"}, "°C": [100, 150, 200, 250, 300, 350, 400], "Rh in a cycle": [0.071, 1.3, 1.6, 3.2, 3.3, 3.1, 2.9], "Rh from the precursor alone, with no sink for its carbon": [0, 0, 0, 0, 0, 0, 0], "Rh from the precursor alone, if its residues can form solids, and its carbon graphite, with no barrier": [0.0059, 0, 0, 0, 0, 0, 0], "still_changing_in_the_last_cycle": "175 °C", "C left in broken ligands by its first dose": [6.5, 8.0, 11, 11, 7.4, 7.2, 7.1], "at_100_°C_where_the_cycles_give_no_growth": {"left_on_each_nm2": {"CO*": 11, "I*": 7.0, "CC(CF3)O*": 0.054}, "most_limiting_step": "CO* → CO(g), in the dose and purge of HI. Its barrier on the bare face is 2.00 eV. Made ten times faster both ways, it raises the growth a few cycles later from 0.071 to 0.2, the most of 17 tried that pile up no residue. Over the last 20 of 200 more cycles the mean growth is 0.21 with that haste, and 0.071 without."}}, "RPBE": {"outcomes": {"50 to 125 °C": "no growth of Rh", "150 to 275 °C": "no growth of Rh, with solid C favoured", "300 to 650 °C": "self-limited growth"}, "°C": [100, 150, 200, 250, 300, 350, 400], "Rh in a cycle": [0, 0.031, 0.017, 0.088, 0.21, 0.26, 0.29], "Rh from the precursor alone, with no sink for its carbon": [0, 0, 0, 0, 0, 0, 0], "Rh from the precursor alone, if its residues can form solids, and its carbon graphite, with no barrier": [0, 0, 0, 0, 0, 0, 0], "where_the_layer_swings_from_cycle_to_cycle_so_that_the_last_ones'_mean_is_given": "275 to 325 °C", "C left in broken ligands by its first dose": [0.51, 0.56, 0.65, 1.6, 1.7, 1.5, 1.4], "at_275_°C_where_the_cycles_give_no_growth": {"left_on_each_nm2": {"I*": 4.0, "C*": 1.0, "CF*": 0.15}}}, "rev-vdW-DF2, if every adsorbate crowds every other": {"50 to 100 °C": "no growth of Rh, with solid C favoured", "125 to 250 °C": "no growth of Rh", "275 to 325 °C": "no growth of Rh, with solid C favoured", "350 to 650 °C": "self-limited growth"}, "rev-vdW-DF2, if a metal atom can join or leave the film with one halogen, as at a kink": {"50 to 100 °C": "no growth of Rh, with solid C favoured", "125 °C": "self-limited growth, with solid C favoured", "150 to 650 °C": "self-limited growth"}}, "one_simulated_cycle": {"about": "Cycle 13 of rev-vdW-DF2's simulation at 275 °C, on each nm². Only the largest amounts are given.", "doses": [{"dose": "Rh(hfac)(CO)2", "gases_given_off_less_taken_up": {"CO(g)": 7.8, "Rh(hfac)(CO)2(g)": -3.7, "CF3CHO(g)": 3.4, "H2(g)": 0.15, "HF(g)": 0.016}, "left_after_its_purge": {"I*": 4.7, "CC(CF3)O*": 3.2, "CF*": 1.0, "CF3CO*": 0.46}}, {"dose": "HI", "gases_given_off_less_taken_up": {"HI(g)": -16000, "I2(g)": 8000, "H2(g)": 8000, "CF3CHO(g)": 3.5, "HF(g)": 0.75, "I(g)": 0.11, "CO(g)": 0.11}, "left_after_its_purge": {"I*": 7.0, "C*": 3.5, "CF*": 0.85, "CO*": 0.084}}, {"dose": "H2", "gases_given_off_less_taken_up": {"H2(g)": -10, "CH4(g)": 4.2, "HI(g)": 2.3, "HF(g)": 0.83}, "left_after_its_purge": {"I*": 4.7, "C*": 0.17, "CO*": 0.08}}]}, "simulated_window_up_to_400_°C": {"rev-vdW-DF2": "150 to 400 °C", "r²SCAN+rVV10": "175 to 400 °C", "optB88-vdW": "150 to 400 °C", "RPBE": "300 to 400 °C", "agreement": "All have one, and share 300 to 400 °C.", "rev-vdW-DF2, if every adsorbate crowds every other": "350 to 400 °C", "rev-vdW-DF2, if a metal atom can join or leave the film with one halogen, as at a kink": "150 to 400 °C", "what the precursor's own deposition leaves of each window if its carbon can also become graphite with no barrier": {"rev-vdW-DF2": "150 to 400 °C", "r²SCAN+rVV10": "175 to 400 °C", "optB88-vdW": "150 to 400 °C", "RPBE": "300 to 400 °C"}, "caveat": "Within rev-vdW-DF2's window, a long dose of the precursor by itself favours solid RhF3. It might go on decomposing on that solid, which the model can't show, so a real window may end far lower.", "solids_within_a_cycle": "At 275 °C rev-vdW-DF2 favours solid C after Rh(hfac)(CO)2, by 0.78 eV an atom; and C after HI, by 0.43 eV an atom. The model keeps such atoms on top, for another dose to remove, so a real film may be less pure, or that solid.", "self-limited growth, without the window's other conditions": {"rev-vdW-DF2": "125 to 400 °C", "r²SCAN+rVV10": "175 to 400 °C", "optB88-vdW": "125 to 400 °C", "RPBE": "300 to 400 °C"}}}